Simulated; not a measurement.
{"step": "Rh(CH2CHCH2)3* → Rh(CH2CHCH2)2* + CH2CHCH2*", "covered_by": "N*, 6 in the cell, or 3.8 a nm²", "face": "Rh(111)", "about": "Part of a network of reactions for the thermal atomic layer deposition of Rh on itself. The slab was cut from the crystal at rev-vdW-DF2's lattice (a = 3.811 Å), and is 6.6 Å thick, with its lowest 50% of atoms held. In rev-vdW-DF2's tests of this slab with Cl, CO and an adatom, a finer k-mesh than the energies' moved an energy of adsorption by up to 0.01 eV (0.6%), a wider cell (where the site was the same) by 0.04 eV (2.1%), and more held layers by 0.06 eV (3.0%), where the percentages are of those energies' mean size. The clean slab has no moment in rev-vdW-DF2, but r²SCAN+rVV10 has a magnetic state that is 3 meV an atom lower, which isn't used.", "method": "Plane-wave PAW DFT in our DFT code. rev-vdW-DF2 made the structures and vibrations, from starts that learned potentials proposed, and r²SCAN+rVV10, optB88-vdW and RPBE are single points on those structures. optB88-vdW is close kin to rev-vdW-DF2, so their agreement shows little. RPBE has no dispersion, so it binds large fragments too weakly, to the slab and to each other. A star marks what is adsorbed. Energies are electronic, with no zero-point energy unless they say so. PET-MAD ran with D3 dispersion. The slab is Rh100, with its lowest 50 atoms held, in a cell of 1.57 nm² by 27.5 Å, with a dipole correction. Its k-mesh is 2×2 shifted for structures and 3×3 for energies, which are extrapolated from a Gaussian smearing of 0.2 eV. Each energy had a search for lower electronic states. rev-vdW-DF2's also tested for a magnet, and the other methods have spin only where it found one. In a bond or a structure the slab's atoms are marked (s) and the layer's (l), and z is from the slab's highest atom under the layer alone. Atoms count as bonded within 1.22 times the sum of their covalent radii plus 0.1 Å, and hollows of different stacking aren't told apart. Wavenumbers are with the slab held still, so by the reduced mass the stretch of a bond to one of its atoms is too low, by up to about half where that atom is much the lighter. The layer is held still too, so the stretch of a heavy atom's bond to one of its light atoms can be several times too low. The layer's copies are spectators, and whatever the equation names is added to them. Every structure has that same count, which stay whole on the slab but are arranged anew, and its energy is taken against the layer alone, as its own search arranged it, which needn't be the lowest way. What is added can squeeze the spectators into the rest of a small cell, which can cost more than on a wide face at this coverage. Only a metal atom that is added, bare or in a complex, may bond to spectators, and not if one of its ligands is their like. Any other bond to one counts as another species, and so as another step. Whether such a layer would form, or last at a process's temperature, isn't tested here. Each reactant and product is at its lowest found, in a cell of its own with the whole layer. But Rh(CH2CHCH2)3* was sought by landing the free molecule, so a lower form may lie behind a barrier. A path may pass through such a form, and the values still count from the given one.", "the_layer_alone_in_rev-vdW-DF2": {"copies_by_their_bonds": {"N to 3 Rh": 6}}, "search": "The learned potential PET-MAD began 32 scans, tried tops in 64 further arrangements of the spectators, and refined the lowest. Another search began from a low pose of Rh(CH2CHCH2)3* that DFT had relaxed. DFT tried only the lowest few paths, and a lower one may exist. Moves between sites, of the spectators too, are taken to be faster than the step.", "known_errors": ["Against 15 barriers of small molecules on Ru, Rh, Ir and NiAl, derived from measurements (three are those of functionals that match molecular beams, one of them RPBE), the mean absolute error was 0.41 eV (46% of the mean size) in rev-vdW-DF2, 0.50 (55%) in r²SCAN+rVV10, 0.35 (39%) in optB88-vdW and 0.16 (18%) in RPBE. On average rev-vdW-DF2 put the 7 from the gas 0.56 eV (77%) too low, the 5 splittings on the surface 0.29 eV (31%) too low and the 3 recombinations 0.28 eV (22%) too high. In rev-vdW-DF2, 29 differences between them of over 0.2 eV (0.87 on average) were 58% off, and 86% had the right sign. So rev-vdW-DF2 missed our pass mark (0.2 eV and 25%, with differences under 50% off and 85% right in sign). RPBE met it. Trends between faces are barely tested. No measured case had a halogen, a precursor or a large ligand, or was on Mo or a silicide.", "In all 26 whole reactions that were checked against tabulated enthalpies (of metal halides, carbonyls and RuO₄), all four methods put the way from the gaseous precursor to the film too far uphill, by a mean 1.6 to 1.9 eV a molecule (47% to 57% of the mean size). Their spread doesn't show this error, and how it's shared among the steps is unknown.", "That check is of clean faces. Among spectators only two values were checked, water's binding among O on Ru and CO's barrier to burning among O on Rh (with 0.44 of a layer, against the measured 0.5), and the mean absolute error was 0.18 eV (20% of the mean size) in rev-vdW-DF2, 0.33 (37%) in r²SCAN+rVV10, 0.18 (21%) in optB88-vdW and 0.27 (30%) in RPBE. These are too few for a pass.", "A lower arrangement may exist. A fragment that is no step's reactant has seldom had such a start.", "Of 161 random states and tops on covered faces, a search twice as long from another seed found one lower by over 0.1 eV for 29 (18%), by 1.12 eV at most, and only a higher one for 25. It found one for 1 of the 2 that had none.", "In 14 random cases with no spin in the narrower cells, VASP's r²SCAN+rVV10 gave the saddles' heights over their two ends within 0.008 eV of this program's on average (1.0% of their mean size), and 0.04 eV at worst."], "outcome": "The top is a saddle that was converged on DFT's forces, with a negative curvature along its mode. DFT relaxations from its two sides gave the structures before and after it. Those could stop at 0.05 eV/Å, so either may be a shelf and no true minimum.", "top_above_the_reactants_eV": {"covered": {"rev-vdW-DF2": 0.1, "r²SCAN+rVV10": 0.06, "optB88-vdW": 0.1, "RPBE": 0.03, "range": "0.07 eV, of values near zero (0.04 eV without RPBE)"}, "clean": {"rev-vdW-DF2": 0.0, "r²SCAN+rVV10": -0.05, "optB88-vdW": 0.02, "RPBE": -0.05}}, "top_above_the_free_molecule_eV": {"covered": {"rev-vdW-DF2": -2.27, "r²SCAN+rVV10": -2.81, "optB88-vdW": -2.27, "RPBE": 0.48, "range": "3.29 eV, 168% of their mean size (0.54 eV without RPBE)", "signs": "differ, but only by RPBE's"}, "clean": {"rev-vdW-DF2": -2.86, "r²SCAN+rVV10": -3.44, "optB88-vdW": -2.82, "RPBE": -0.27}}, "top_above_the_products_eV": {"covered": {"rev-vdW-DF2": 1.37, "r²SCAN+rVV10": 1.43, "optB88-vdW": 1.41, "RPBE": 1.65, "range": "0.28 eV, 19% of their mean size (0.06 eV without RPBE)"}, "clean": {"rev-vdW-DF2": 0.94, "r²SCAN+rVV10": 0.99, "optB88-vdW": 0.98, "RPBE": 1.18}}, "reaction_energy_eV": {"covered": {"rev-vdW-DF2": -1.27, "r²SCAN+rVV10": -1.36, "optB88-vdW": -1.32, "RPBE": -1.61, "range": "0.34 eV, 24% of their mean size (0.09 eV without RPBE)", "signs": "agree"}, "clean": {"rev-vdW-DF2": -0.93, "r²SCAN+rVV10": -1.04, "optB88-vdW": -0.96, "RPBE": -1.23}}, "rise_of_the_top_from_the_clean_face_eV": {"rev-vdW-DF2": 0.58, "r²SCAN+rVV10": 0.62, "optB88-vdW": 0.55, "RPBE": 0.75, "range": "0.20 eV, 32% of their mean size (0.07 eV without RPBE)", "signs": "agree"}, "rates": {"about": "By transition-state theory, at kT/h over the highest in free energy of the top and the two sides, with no tunnelling, diffusion or count of equivalent paths. Where two fragments meet, a constant is per site, and is to be multiplied by both coverages. The adsorbate's atoms vibrate harmonically on a rigid slab, with imaginary modes and those under 50 cm⁻¹ raised to that, which understates the entropy of what is loosely bound. They leave out the layer's own vibrations and the entropy of its arrangements.", "°C": [200, 300, 400], "forward": {"rev-vdW-DF2_zero_point_change_to_the_top_eV": -0.02, "rev-vdW-DF2_prefactor_over_the_top_at_300_°C_per_s": "1.5e+13", "log10_rate_constant_per_s": {"rev-vdW-DF2": [12.3, 12.5, 12.6], "r²SCAN+rVV10": [12.6, 12.8, 12.9], "optB88-vdW": [12.3, 12.5, 12.6], "RPBE": [13.0, 13.0, 13.1], "range": [0.7, 0.5, 0.5], "range_without_RPBE": [0.3, 0.3, 0.3]}}, "backward": {"rev-vdW-DF2_zero_point_change_to_the_top_eV": -0.02, "rev-vdW-DF2_prefactor_over_the_top_at_300_°C_per_s": "5.1e+11", "log10_rate_constant_per_s": {"rev-vdW-DF2": [-2.6, -0.1, 1.6], "r²SCAN+rVV10": [-3.3, -0.7, 1.2], "optB88-vdW": [-3.1, -0.5, 1.3], "RPBE": [-5.6, -2.6, -0.5], "range": [3.0, 2.5, 2.1], "range_without_RPBE": [0.7, 0.6, 0.4]}}, "from_the_gas": {"about": "Of an ideal gas that is trapped at every collision, and then either leaves or takes this step, on 15 sites a nm². It assumes a free way to where the path begins, which may be a ready hole in the layer, so the real chance may be orders of magnitude lower.", "collisions_per_site_and_s_at_10_Pa": [5400.0, 4900.0, 4500.0], "log10_chance_per_collision_if_the_way_in_is_free": {"rev-vdW-DF2": [0.0, 0.0, 0.0], "r²SCAN+rVV10": [0.0, 0.0, 0.0], "optB88-vdW": [0.0, 0.0, 0.0], "RPBE": [-11.1, -10.2, -9.6], "range": [11.1, 10.2, 9.6], "range_without_RPBE": [0.0, 0.0, 0.0]}}}, "in_rev-vdW-DF2": {"apart": {"Rh(CH2CHCH2)3*": "Rh to 3 Rh; C to 1 Rh (×3); C to 2 Rh; H to 1 Rh", "Rh(CH2CHCH2)2*": "Rh to 3 Rh; C to 1 Rh (×3)", "CH2CHCH2*": "C to 1 Rh (×3)"}, "along_the_path": {"before": {"eV_against_the_top_on_the_structures_mesh": -0.01, "parting_Rh1–C21_Å": 2.48, "bonded": "Rh to 3 Rh; C to 1 Rh (×4); C to 2 Rh; H to 1 Rh"}, "top": {"eV_against_the_top_on_the_structures_mesh": 0.0, "parting_Rh1–C21_Å": 2.55, "bonded": "Rh to 3 Rh; C to 1 Rh (×4); C to 2 Rh; H to 1 Rh"}, "after": {"eV_against_the_top_on_the_structures_mesh": -0.2, "parting_Rh1–C21_Å": 2.89, "bonded": "Rh to 3 Rh; C to 1 Rh (×4); C to 2 Rh; H to 1 Rh"}}, "at_the_top": {"bonds_to_the_slab_Å": {"Rh1–Rh(s)": [2.59, 2.64, 2.68], "C7–Rh(s)": [2.12], "C10–Rh(s)": [2.11], "C18–Rh(s)": [2.11], "C21–Rh(s)": [2.44], "C23–Rh(s)": [2.21, 2.35], "H24–Rh(s)": [1.94]}, "own_bonds_Å": {"Rh1–C2": 2.19, "Rh1–C5": 2.28, "C2–C5": 1.41, "C5–C7": 1.47, "Rh1–C13": 2.22, "C10–C13": 1.47, "Rh1–C15": 2.14, "C13–C15": 1.41, "C18–C21": 1.44, "Rh1–H22": 1.91, "C21–C23": 1.43, "C23–H24": 1.14}, "bader_charge_e": -0.01, "bader_charges_e": {"Rh1": 0.29, "C2": -0.1, "C5": -0.05, "C7": -0.1, "C10": -0.1, "C13": -0.05, "C15": -0.1, "C18": -0.09, "C21": -0.1, "C23": -0.16}, "work_function_eV": {"the_layer_alone": 5.79, "with_it": 4.69}, "wavenumbers_cm-1": "40i 72 82 127 129 133 150 155 171 187 202 230 239 295 333 336 362 404 415 421 432 449 500 516 640 671 675 713 744 770 877 881 895 899 916 937 941 951 956 986 999 1009 1020 1026 1040 1080 1164 1167 1192 1210 1213 1297 1351 1358 1390 1396 1406 1407 1465 1473 2487 2594 2920 2928 2940 3001 3001 3004 3011 3029 3033 3054 3056 3089 3091", "to_the_nearest_spectators_Å": ["H11–N(l) 2.43", "H8–N(l) 2.56", "H9–N(l) 2.72"], "structure_Å": "Rh1 0.00 0.00 2.10; C2 -1.14 0.63 3.86; H3 -1.84 -0.15 4.19; H4 -0.45 0.98 4.63; C5 -1.54 1.51 2.83; H6 -1.02 2.47 2.75; C7 -2.84 1.42 2.17; H8 -3.41 2.36 2.30; H9 -3.45 0.57 2.52; C10 2.91 1.35 2.17; H11 3.24 2.38 2.34; H12 3.75 0.64 2.30; C13 1.76 1.00 3.01; H14 1.31 1.84 3.56; C15 1.58 -0.32 3.50; H16 2.25 -1.10 3.13; H17 1.16 -0.49 4.49; C18 -0.29 -3.54 2.10; H19 0.71 -3.55 2.56; H20 -0.85 -4.47 2.29; C21 -1.04 -2.32 2.24; H22 -0.61 -1.58 2.98; C23 -2.43 -2.20 1.92; H24 -2.96 -3.21 1.86; H25 -3.05 -1.50 2.48; Rh(s) -1.58 -1.07 0.22; Rh(s) 1.12 -0.98 -0.08; Rh(s) -0.18 1.38 -0.08; Rh(s) -2.83 1.32 0.06; Rh(s) 2.50 1.27 0.10; Rh(s) -0.16 -3.36 0.00; Rh(s) -2.90 -3.34 -0.08; N(l) 2.53 4.33 1.08; N(l) -2.75 4.50 1.07; N(l) -5.59 -0.21 1.03"}}, "notes": ["Some of the clean face's values are from a cell of another width.", "Where a top lies below the reactants or the products, the barrier is only the rise to the higher of those.", "In RPBE the reactant lies above the free molecule at this structure, so barriers and rates from that state mean little there."], "doubts": ["The barrier to getting through the layer from the gas has no estimate here, and may be what limits this step.", "Some of these results are doubtful; see the notes after them."], "notes_on_the_results": {"doubts": ["On PET-MAD 8 of 64 starts of Rh(CH2CHCH2)3* on the clean face broke up, so it may split as it lands. Its state is only the lowest that stayed whole."]}, "run_times": ["a search for a fragment's layers with the learned potential PET-MAD (131 atoms): 3,030 s on 16 vCPUs (Intel Xeon).", "anneals by molecular dynamics, and relaxations with a learned potential, and not DFT (106 atoms): 118 s on one shared H100.", "relaxations with a learned potential, and not DFT (106 atoms): 1 s on one shared H100.", "rev-vdW-DF2 relaxation of a slab in our DFT code, 4 runs (106 atoms): 103 to 114 s each on 16 vCPUs (Intel Xeon).", "rev-vdW-DF2 single point on a slab in our DFT code, with a search for lower electronic states, 4 runs (106 to 131 atoms): 54 to 1,183 s each on 16 vCPUs (AMD EPYC, Intel Xeon).", "a search for a fragment's poses with the learned potential PET-MAD (125 atoms): 641 s on 16 vCPUs (AMD EPYC).", "a search for a step's saddles with the learned potential PET-MAD, 3 runs (125 to 131 atoms): 2,377 to 3,179 s each on 16 vCPUs (AMD EPYC).", "a search for a fragment's poses among spectators with the learned potential PET-MAD (131 atoms): 455 s on 16 vCPUs (AMD EPYC).", "rev-vdW-DF2 search for a saddle and its ends in our DFT code, with the learned potential PET-MAD choosing the steps, 3 runs (131 atoms): 5,352 to 9,851 s each on 16 vCPUs (AMD EPYC 9755, Intel Xeon).", "r²SCAN+rVV10 single point on a slab in our DFT code, with a search for lower electronic states, 2 runs (106 to 131 atoms): 353 to 573 s each on 16 vCPUs (AMD EPYC).", "optB88-vdW single point on a slab in our DFT code, with a search for lower electronic states, 2 runs (106 to 131 atoms): 135 to 142 s each on 16 vCPUs (AMD EPYC).", "RPBE single point on a slab in our DFT code, with a search for lower electronic states, 2 runs (106 to 131 atoms): 84 to 104 s each on 16 vCPUs (AMD EPYC).", "rev-vdW-DF2 relaxation of a held top in our DFT code, with the learned potential PET-MAD choosing the steps (131 atoms): 169 s on 16 vCPUs (AMD EPYC).", "rev-vdW-DF2 force constants of an adsorbate by finite differences in our DFT code, 5 runs (131 atoms): 1,182 to 1,336 s each on 16 vCPUs (AMD EPYC)."]}